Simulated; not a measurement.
{"formula": "Sc5Pb3", "space_group": "P6_3/mcm", "property": "relaxed structure and ground state", "method": {"name": "PBE+D3", "program": "dft", "in_general": "The crystal is relaxed with density functional theory in a plane-wave PAW code, using PBE+D3, with spin. That is PBE, a GGA functional, with the D3(BJ) correction for dispersion forces. DFT starts from a learned potential's guess (PET-MAD or PET-OMat) where that lies near the starting structure, and from the starting structure too where the guess goes far. A few collinear magnetic orders are tried wherever a moment survives, and the relaxation keeps the starting symmetry unless such an order lowers it. All this is at 0 K, for perfectly ordered crystals, without zero-point energy, spin–orbit coupling or a Hubbard U."}, "structure": {"cell": {"a": 8.455, "c": 6.085}, "sites": [["Sc", "4d", "1/3", "2/3", 0], ["Sc", "6g", 0.2336, 0, 0.25], ["Pb", "6g", 0.606, 0, 0.25]], "relaxed_in": "PBE+D3", "starting_structure": "a measured one from the Crystallography Open Database", "before_relaxation": {"space_group": "P6_3/mcm", "cell": {"a": 8.467, "c": 6.158}, "sites": [["Sc", "4d", "1/3", "2/3", 0], ["Sc", "6g", 0.24, 0, 0.25], ["Pb", "6g", 0.606, 0, 0.25]]}}, "values": {"volume_Å3_per_atom": 23.54, "density_g_per_cm3": 7.46, "formation_energy_eV_per_atom": -0.514, "band_gap_eV": 0.0, "magnetic_order": "none"}, "measured": ["Measured at an unlisted temperature: a = 8.467 Å and c = 6.158 Å (Jeitschko and Parthé, Acta Crystallographica 19, 275, 1965; COD 2310215). The relaxed volume is 1.5% smaller. In the measured cell, the relaxed fractional coordinates put every atom within 0.06 Å of its measured place."], "notes_on_the_results": {"notes": ["Relaxed Sc₅Pb₃: space group P6_3/mcm, 16 atoms in the primitive cell, 23.54 Å³ per atom, 7.46 g/cm³", "Neighbours: Sc1 has 6 Pb at 3.01 Å and 8 Sc (2 at 3.04 and 6 at 3.65 Å). Sc2 has 5 Pb (2 at 2.90, 1 at 3.15 and 2 at 3.33 Å) and 10 Sc (2 at 3.42, 4 at 3.63 and 4 at 3.65 Å). Pb has 9 Sc at 2.90 to 3.33 Å and 2 Pb at 3.53 Å.", "Formation energy: −0.514 eV per atom, from hcp Sc (space group P6_3/mmc) and fcc Pb (space group Fm-3m).", "Magnetism: no moments. No lower state came from starting with parallel or opposed spins.", "Band gap (PBE+D3): none, so it is a metal. The density of states at the Fermi level, averaged over about 0.1 eV, is 0.69 per eV per atom."]}, "run_times": {"this_calculation": ["The learned potential PET-MAD, first guess at the structure, which DFT may not use (16 atoms): 13 s on 4 vCPUs (AMD EPYC).", "PBE+D3 single point, 10 runs (16 atoms): from 9 s (150 k-points, light settings) to 26 s (150 k-points, spin-polarised, light settings) on 4 vCPUs, summing to 2.7 min.", "PBE+D3 single point, 2 runs (32 atoms, spin-polarised, light settings): 20 s (75 k-points) and 38 s (108 k-points) on 16 vCPUs (AMD EPYC).", "PBE+D3 relaxation (16 atoms, 150 k-points, 5 steps): 32 s on 16 vCPUs (AMD EPYC).", "PBE+D3 single point with band energies (16 atoms, 175 k-points, bands at 78 k-points): 10 s on 16 vCPUs (AMD EPYC).", "s-dftd3, D3 dispersion energies at several volumes (16 atoms): 1 s on 4 vCPUs (AMD EPYC).", "Together these used 38 vCPU-minutes."]}}